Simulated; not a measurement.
{"material": "amorphous SiO₂/largely crystalline HfO₂ with an oxide layer of 75% Ge and 25% Pm", "family": "dipole layers between amorphous silica and largely crystalline hafnia", "design": {"dopant": "Ge", "codopant": "Pm", "share": 25}, "added_cations_1e14_per_cm2": {"Ge": 5.44, "Pm": 1.81}, "method": "Learned potentials made this structure. NEP89 quenched the two films, and PET-MAD relaxed them, and then, with every mass set to 25 u, melted the middle of the stack at 5000 K, held it at 3200 K for 4.5 ps, cooled it to 1400 K in 9 ps and then to 100 K, and relaxed it. r²SCAN in our DFT code at 500 eV (PAW, Γ point, dipole correction) then relaxed it for up to 12 steps, towards 0.12 eV/Å. Atoms tagged 0 stayed where the potentials put them, and those tagged 2 moved as one body. The undoped stacks' and crystalline oxides' values were calculated beforehand in our DFT code, with the same PAW files. A threshold shift is the vacuum step of a blank, which is the same stack with a layer of HfO₂, less this stack's. The learned potential is poor for open 4f shells, so it melted La in place of Pm, and only the DFT relaxation tells the two apart. There Pm is trivalent, with its 4f electrons held in the core, so their levels are left out of the gap.", "check_against_measurements": "This method missed its check: for six elements, differences between mean shifts were 0.32 V off, where 0.25 was allowed and predicting no change gives 0.44. That supports a large change's direction, and not its size. The other quantities are unchecked. No measured shift was compared for Ge. No measured shift was compared for Pm.", "limits": "There is no silicon channel, gate metal or fixed charge, and the layer was put at the interface by hand. The potentials have no explicit long-range electrostatics. PET-MAD's energies favour large dipoles more than r²SCAN's do, so it probably exaggerates differences between layers. The slab's free faces can set its gap. The melt's height is fixed by an assumed volume for each oxide, which the added thickness mostly repeats.", "note": "This is one small glass. Its step scatters from glass to glass by 0.6 to 1.2 V, depending on the layer, so only the mean of many is a prediction. A state's shares are as our DFT code divides it among the atoms, and another division would give other shares.", "caution": "Some of these results are doubtful; see the notes after them.", "zero_of_the_shifts": "The blank only adds HfO₂ to HfO₂, which should shift nothing, yet its vacuum step lies 0.26 ± 0.05 V from that of the stack with no layer, for an unknown cause. So the zero of these shifts is unsure by about that much, and those from the blank were mostly more negative than the measured ones. This layer's mean shift is negative from the blank and positive from the stack with no layer, so the calculation doesn't show which way it moves a threshold.", "threshold_shift_of_all_cells_V": {"mean": -0.128, "standard_error": 0.075, "cells": 126, "mean_from_the_stack_with_no_layer": 0.147}, "r2SCAN": {"vacuum_step_hafnia_less_silica_eV": -1.221, "slab_gap_eV": 3.518, "highest_filled_state_shares": {"O": 0.93, "Si": 0.0, "Hf": 0.06, "Ge": 0.0, "Pm": 0.0}, "lowest_empty_state_shares": {"O": 0.55, "Si": 0.01, "Hf": 0.03, "Ge": 0.39, "Pm": 0.01}, "threshold_shift_V": -0.045, "largest_force_left_eV_per_angstrom": 0.089, "dopants": {"Ge": {"effective_coordination_number": 4.18, "oxygen_bond_angstrom": 1.778, "share_of_its_oxygens_on_Si": 0.16, "share_of_its_oxygens_on_Hf": 0.58}, "Pm": {"effective_coordination_number": 5.76, "oxygen_bond_angstrom": 2.405, "share_of_its_oxygens_on_Si": 0.43, "share_of_its_oxygens_on_Hf": 0.64}}, "Si_O_Si_bridges": 43, "oxygens_on_one_Si": 10, "O_O_bonds": 0}, "structure_from_the_learned_potentials": {"cell_angstrom": [10.5, 10.5, 29.0], "elements": "O O Si O O O O O O Si Si O Si Si Si O O O Si O O O Si O O O Si Si O O Si O O O Si O Si O O Si O O O O O Si O Si O Si Si O O Si Si Si O O O O O Si O O O O Si Si O O O O Hf O O Hf Hf O O Hf O O O Hf O O O O O O O O O Hf O O O Hf Hf O O Hf O Hf O O Hf O Hf O Hf O O O Hf O Hf Hf O O O O O Hf Hf O Hf Hf Hf Hf O O O O O O Hf O O O O Hf O O O Ge O O O Ge Ge Pm O O O Ge O Pm O O O O O O Ge Ge O", "tags": "01111011100000101111101111100001011011100010001001100011011011101101010121122121111122211211222211222111122221212111122222112112111111221122222211111111111111111111111", "positions_angstrom": [[4.499, 5.243, 7.954], [1.919, 2.598, 9.706], [5.612, 4.262, 12.184], [9.58, 3.723, 13.327], [2.498, 0.496, 11.371], [5.368, 9.921, 7.783], [7.028, 4.639, 12.94], [8.944, 0.213, 10.261], [0.758, 7.182, 9.65], [0.792, 3.009, 8.604], [7.914, 2.068, 6.33], [8.447, 5.785, 8.463], [2.76, 0.124, 5.589], [0.438, 2.083, 5.819], [7.796, 6.793, 9.525], [2.792, 8.955, 5.176], [10.442, 7.963, 18.885], [8.286, 8.334, 9.282], [10.211, 6.972, 10.955], [8.733, 6.288, 10.809], [9.847, 8.501, 11.441], [0.823, 3.657, 5.435], [3.257, 9.621, 11.087], [6.072, 1.093, 9.814], [7.259, 8.807, 11.522], [8.006, 2.384, 11.154], [1.808, 1.959, 11.215], [3.788, 9.513, 7.977], [1.086, 4.467, 7.885], [6.609, 2.054, 5.325], [2.963, 7.455, 6.007], [6.158, 6.78, 9.432], [4.731, 3.863, 5.699], [5.504, 2.679, 11.914], [4.83, 5.794, 9.492], [4.02, 1.155, 5.171], [2.033, 6.951, 10.688], [10.055, 6.839, 15.729], [4.638, 9.484, 11.885], [8.201, 5.135, 7.006], [9.337, 1.757, 5.576], [6.716, 5.608, 6.437], [0.193, 1.68, 11.55], [8.079, 3.522, 7.034], [2.84, 0.066, 7.209], [6.01, 0.874, 8.199], [5.344, 4.821, 10.684], [5.057, 2.26, 5.857], [9.622, 5.495, 6.236], [9.389, 1.767, 10.577], [6.557, 1.654, 11.281], [3.342, 8.028, 7.484], [1.396, 0.926, 5.129], [5.08, 5.308, 6.424], [0.162, 5.734, 16.662], [8.133, 3.879, 13.923], [7.493, 1.018, 7.52], [9.162, 9.502, 16.47], [2.397, 8.322, 11.483], [1.676, 6.366, 6.024], [3.394, 6.356, 10.051], [6.136, 9.503, 12.455], [9.858, 2.764, 9.373], [4.261, 6.503, 5.626], [3.533, 9.562, 9.528], [4.446, 4.732, 13.207], [0.707, 5.04, 6.373], [8.598, 9.183, 10.648], [0.707, 1.94, 7.401], [0.953, 6.219, 11.771], [5.08, 1.998, 7.47], [6.652, 0.521, 12.423], [9.073, 4.758, 22.332], [5.462, 10.272, 20.216], [1.433, 9.093, 16.661], [3.821, 2.171, 23.437], [7.321, 2.172, 23.439], [3.874, 5.026, 18.173], [5.57, 6.12, 23.812], [1.87, 8.89, 18.713], [2.256, 2.28, 20.049], [7.244, 2.716, 17.399], [6.83, 5.384, 17.976], [8.99, 9.315, 18.452], [0.317, 8.894, 22.056], [9.074, 3.316, 23.861], [3.821, 8.894, 22.053], [1.43, 5.882, 17.705], [3.892, 0.016, 18.053], [3.825, 6.172, 21.854], [3.147, 7.899, 14.556], [7.639, 7.831, 18.51], [7.315, 8.892, 22.054], [9.066, 10.006, 22.339], [7.319, 6.174, 21.854], [9.066, 0.872, 23.812], [3.664, 7.994, 18.359], [0.42, 6.065, 19.67], [5.569, 10.01, 22.342], [7.325, 3.644, 22.046], [2.07, 3.313, 23.855], [0.484, 1.498, 19.743], [5.7, 2.352, 19.756], [5.543, 3.895, 18.363], [9.046, 5.356, 20.259], [0.321, 6.174, 21.852], [5.574, 4.76, 22.33], [5.57, 0.875, 23.818], [0.318, 7.417, 23.442], [9.055, 10.35, 20.221], [3.819, 7.418, 23.442], [2.089, 10.278, 20.144], [9.065, 8.562, 23.866], [5.588, 4.945, 20.178], [9.354, 3.25, 17.328], [5.537, 7.464, 19.906], [7.222, 6.241, 19.743], [0.319, 2.17, 23.436], [2.069, 6.118, 23.808], [3.823, 3.642, 22.044], [2.069, 0.871, 23.809], [0.317, 0.923, 21.853], [0.448, 4.208, 16.084], [7.374, 1.206, 19.772], [7.316, 7.418, 23.443], [9.504, 5.321, 17.788], [2.341, 3.837, 17.339], [2.069, 10.005, 22.337], [5.528, 8.977, 18.546], [3.699, 6.38, 19.726], [5.474, 1.198, 15.879], [9.01, 2.306, 19.26], [2.057, 4.989, 20.211], [0.33, 0.145, 18.178], [3.827, 0.923, 21.855], [2.069, 8.561, 23.865], [3.889, 1.252, 19.766], [0.66, 3.035, 18.301], [7.316, 0.924, 21.855], [0.321, 3.643, 22.042], [5.566, 8.565, 23.871], [2.073, 4.757, 22.33], [9.07, 6.12, 23.81], [5.572, 3.318, 23.857], [2.334, 2.89, 12.375], [0.044, 0.051, 16.268], [0.92, 10.423, 14.628], [7.18, 10.393, 18.322], [5.312, 6.515, 15.176], [2.209, 9.288, 15.108], [4.423, 5.027, 14.919], [0.966, 2.811, 14.135], [3.73, 10.14, 15.363], [1.992, 7.445, 20.108], [5.769, 8.554, 16.571], [4.847, 8.308, 15.098], [2.393, 1.964, 16.136], [7.729, 6.726, 16.174], [6.066, 8.789, 13.908], [8.181, 4.507, 15.454], [3.978, 2.52, 17.908], [2.85, 4.632, 15.486], [7.412, 2.416, 14.307], [9.912, 1.71, 16.083], [3.862, 1.076, 16.563], [6.524, 2.556, 15.772], [5.425, 3.954, 15.974]]}, "structure_after_r2SCAN": {"cell_angstrom": [10.5, 10.5, 29.0], "elements": "O O Si O O O O O O Si Si O Si Si Si O O O Si O O O Si O O O Si Si O O Si O O O Si O Si O O Si O O O O O Si O Si O Si Si O O Si Si Si O O O O O Si O O O O Si Si O O O O Hf O O Hf Hf O O Hf O O O Hf O O O O O O O O O Hf O O O Hf Hf O O Hf O Hf O O Hf O Hf O Hf O O O Hf O Hf Hf O O O O O Hf Hf O Hf Hf Hf Hf O O O O O O Hf O O O O Hf O O O Ge O O O Ge Ge Pm O O O Ge O Pm O O O O O O Ge Ge O", "tags": "01111011100000101111101111100001011011100010001001100011011011101101010121122121111122211211222211222111122221212111122222112112111111221122222211111111111111111111111", "positions_angstrom": [[4.499, 5.243, 7.954], [1.869, 2.606, 9.747], [5.462, 4.393, 12.074], [9.347, 4.136, 13.221], [2.366, 0.545, 11.428], [5.368, 9.921, 7.783], [6.814, 4.946, 12.798], [8.894, 0.316, 10.212], [0.788, 7.294, 9.646], [0.792, 3.009, 8.604], [7.914, 2.068, 6.33], [8.447, 5.785, 8.463], [2.76, 0.124, 5.589], [0.438, 2.083, 5.819], [7.812, 6.839, 9.495], [2.792, 8.955, 5.176], [10.135, 8.803, 18.604], [8.282, 8.389, 9.244], [10.227, 7.082, 10.937], [8.759, 6.383, 10.787], [9.842, 8.613, 11.391], [0.823, 3.657, 5.435], [3.219, 9.741, 11.077], [6.023, 1.15, 9.807], [7.246, 8.942, 11.474], [7.931, 2.555, 11.027], [1.693, 2.025, 11.285], [3.788, 9.513, 7.977], [1.086, 4.467, 7.885], [6.609, 2.054, 5.325], [2.963, 7.455, 6.007], [6.167, 6.827, 9.418], [4.731, 3.863, 5.699], [5.436, 2.789, 11.921], [4.817, 5.868, 9.437], [4.02, 1.155, 5.171], [2.055, 7.049, 10.683], [9.662, 7.585, 15.404], [4.648, 9.734, 11.799], [8.201, 5.135, 7.006], [9.337, 1.757, 5.576], [6.716, 5.608, 6.437], [0.066, 1.822, 11.553], [8.079, 3.522, 7.034], [2.84, 0.066, 7.209], [6.01, 0.874, 8.199], [5.282, 4.796, 10.531], [5.057, 2.26, 5.857], [9.622, 5.495, 6.236], [9.315, 1.881, 10.524], [6.509, 1.809, 11.235], [3.342, 8.028, 7.484], [1.396, 0.926, 5.129], [5.08, 5.308, 6.424], [-0.159, 6.534, 16.357], [7.92, 4.31, 13.847], [7.493, 1.018, 7.52], [8.845, 10.338, 16.21], [2.47, 8.383, 11.504], [1.676, 6.366, 6.024], [3.403, 6.451, 10.025], [6.144, 9.709, 12.366], [9.822, 2.825, 9.304], [4.261, 6.503, 5.626], [3.454, 9.649, 9.512], [4.244, 4.975, 12.98], [0.707, 5.04, 6.373], [8.586, 9.28, 10.59], [0.707, 1.94, 7.401], [0.963, 6.328, 11.769], [5.08, 1.998, 7.47], [6.716, 0.7, 12.384], [8.718, 5.657, 22.061], [5.082, 11.106, 19.931], [1.144, 9.929, 16.379], [3.466, 3.07, 23.166], [6.966, 3.071, 23.168], [3.536, 5.828, 17.903], [5.215, 7.019, 23.541], [1.556, 9.754, 18.45], [1.907, 3.142, 19.791], [6.953, 3.387, 17.321], [6.525, 6.1, 17.712], [8.655, 10.111, 18.169], [-0.038, 9.793, 21.785], [8.719, 4.214, 23.59], [3.466, 9.792, 21.782], [1.102, 6.722, 17.403], [3.395, 0.767, 17.828], [3.47, 7.071, 21.583], [2.892, 8.699, 14.39], [7.391, 8.55, 18.166], [6.96, 9.791, 21.783], [8.711, 10.905, 22.068], [6.964, 7.072, 21.583], [8.712, 1.771, 23.541], [3.314, 8.786, 18.091], [0.082, 6.935, 19.387], [5.214, 10.909, 22.071], [6.971, 4.542, 21.775], [1.715, 4.212, 23.584], [0.136, 2.331, 19.494], [5.338, 3.177, 19.543], [5.18, 4.682, 18.138], [8.709, 6.225, 19.987], [-0.034, 7.073, 21.581], [5.219, 5.659, 22.06], [5.215, 1.774, 23.547], [-0.037, 8.316, 23.171], [8.695, 11.182, 19.94], [3.465, 8.317, 23.171], [1.726, 11.137, 19.91], [8.71, 9.46, 23.595], [5.226, 5.803, 19.91], [9.026, 4.064, 17.088], [5.232, 8.314, 19.597], [6.889, 7.051, 19.448], [-0.036, 3.069, 23.165], [1.714, 7.017, 23.537], [3.468, 4.541, 21.773], [1.714, 1.77, 23.538], [-0.038, 1.822, 21.582], [0.167, 5.006, 15.831], [7.029, 2.036, 19.456], [6.961, 8.316, 23.172], [9.171, 6.159, 17.488], [1.974, 4.639, 17.142], [1.714, 10.904, 22.066], [5.15, 9.797, 18.263], [3.359, 7.216, 19.446], [5.194, 1.738, 16.032], [8.696, 3.142, 19.066], [1.716, 5.855, 19.922], [0.012, 0.961, 17.931], [3.472, 1.822, 21.584], [1.714, 9.46, 23.594], [3.513, 2.082, 19.512], [0.297, 3.911, 18.098], [6.962, 1.822, 21.584], [-0.034, 4.542, 21.771], [5.211, 9.463, 23.6], [1.718, 5.656, 22.06], [8.715, 7.019, 23.539], [5.217, 4.216, 23.586], [2.213, 2.994, 12.41], [-0.251, 0.856, 16.021], [0.584, 11.228, 14.366], [6.831, 11.134, 18.073], [4.997, 6.943, 14.919], [1.958, 10.158, 14.838], [4.165, 5.429, 14.652], [0.781, 3.475, 14.033], [3.36, 11.148, 14.98], [1.663, 8.302, 19.842], [5.397, 9.101, 16.355], [4.606, 8.688, 14.869], [1.94, 2.717, 16.039], [7.442, 7.361, 15.977], [6.014, 9.039, 13.835], [7.921, 5.095, 15.305], [3.618, 3.306, 17.679], [2.558, 5.2, 15.193], [7.195, 2.869, 14.312], [9.641, 2.528, 15.872], [3.45, 1.835, 16.349], [6.245, 3.043, 15.726], [5.15, 4.461, 15.78]]}, "notes_on_the_results": {"known_limit": "Where our DFT code holds a lanthanide's 4f shell in the core, it uses pslibrary's PAW files with an added f projector. That projector was set by agreement with VASP, so a repeat in VASP isn't wholly independent. "}, "run_times": ["melt and quench of 2 cells with the learned potential PET-MAD, 64 runs (167 atoms): 2,065 to 4,726 s each on 4 vCPUs (AMD EPYC, Intel Xeon).", "r²SCAN relaxation in our DFT code, 127 runs (167 atoms): 105 to 1,175 s each on 16 vCPUs (AMD EPYC, Intel Xeon).", "HSE06 single point in our DFT code, 4 runs (167 atoms): 451 to 855 s each on 16 vCPUs (AMD EPYC)."]}